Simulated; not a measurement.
{"formula": "FrRbAt2", "space_group": "R-3m", "property": "refractive index and optical absorption", "method": {"name": "r²SCAN+rVV10 by independent particles, moved to HSE06's gap, without excitons, local fields, phonons or spin–orbit coupling", "program": "dft", "known_error": "In our tests on 54 crystals with direct gaps over 1.2 eV, it missed the refractive index measured below the gap by 3% on average, while Abbe numbers were about a quarter too high, and absorption near the edge was often only half the measured."}, "notes": ["The onsets rest on HSE06's gap, which is too narrow in such halides, and leave out excitons, which lower a real edge and so take back part of that error. In our tests on five, that gap lay from 1.5 eV under the measured edge of absorption to 0.3 above it.", "The remaining notes are on the crystal's structure and ground state.", "Nearly all the compounds of At and Fr from which the hull is built are copies of like elements' compounds, so a missing competing phase is likelier than usual.", "Spin–orbit coupling, left out unless a result names it, is strong in At. In our r²SCAN tests it raised four astatides' formation energies by 0.2 eV per At atom, lowered KAtF₄'s by as much, and narrowed the astatides' gaps by up to 0.9 eV.", "The gap in r²SCAN+rVV10 is typically 20 to 30% too narrow, by our tests.", "With spin–orbit coupling a gap in r²SCAN+rVV10 is usually too narrow, so it needn't be nearer the real one than the gap without."], "caution": "Some of these results are doubtful; see the notes after them.", "values": {"refractive_index_at_long_wavelengths": 1.79, "electronic_permittivity": 3.21, "refractive_index_at_589_nm": 1.85, "refractive_index_at_589_nm_by_polarisation": {"across c": 1.84, "along c": 1.85}, "birefringence_at_long_wavelengths": 0.005, "birefringence_at_589_nm": 0.007, "abbe_number": 20, "onset_of_direct_absorption_at_1_per_μm_eV": 3.85, "onset_above_band_gap_eV": 0.02, "onset_of_direct_absorption_at_10_per_μm_eV": 4.72, "direct_absorption_at_589_nm_per_μm": 0, "efficiency_of_an_ideal_solar_cell_0.5_μm_thick_by_direct_absorption_percent": 0.2}, "structure": {"cell": {"a": 5.437, "c": 26.947}, "sites": [["Fr", "3a", 0, 0, 0], ["Rb", "3b", 0, 0, 0.5], ["At", "6c", 0, 0, 0.2432]], "relaxed_in": "r²SCAN+rVV10", "starting_structure": "a guess, made by putting other elements into another crystal's structure, with its cell estimated from like compounds, by learned potentials and a fit to DFT's volumes"}, "ground_state": {"method": "r²SCAN+rVV10", "program": "dft", "energy_above_hull_meV_per_atom": 32, "magnetic_order": "none"}, "notes_on_the_results": {"notes": ["Every transition is moved up by 0.44 eV, which makes the least direct gap 3.83 eV, as in HSE06. That is also its band gap.", "The transition across r²SCAN+rVV10's least direct gap, at Γ, is allowed: its Kane energy 2|p|²/m is 7.81 eV, as a mean over polarisations (7.6 across c and 8.2 along c). That is summed over the 3 transitions within about 0.03 eV of the lowest.", "The polarisations' onsets lie close together: their spread, from where one reaches 1 per μm to where all do, is 0.02 eV.", "Up to 11 eV, the mean ε₂, smoothed by 0.1 eV, has peaks of 5.2 at 6.4 eV and 5.1 at 8.2 eV.", "Spin–orbit coupling, which is left out, narrows the least direct gap by 0.92 eV, and may move the onsets by as much. A solar cell's efficiency could be far from this one."]}, "run_times": {"this_property": ["HSE06 single point with band energies (4 atoms, 25 k-points, bands at 3 k-points): 18 s on 16 vCPUs (Intel Xeon).", "r²SCAN+rVV10 single point with independent-particle optics, 2 runs (4 atoms, 108 k-points): 26 s (1 k-point for the optics, 14 empty bands) and 9.5 min (38 empty bands, k·p interpolation between the k-points) on 4 vCPUs (Intel Xeon).", "Together these used 45 vCPU-minutes."]}}